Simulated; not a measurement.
{"formula": "K4Sr(CN2)3", "space_group": "Im-3m", "property": "spin–orbit splittings at the band edges", "method": {"name": "r²SCAN with spin–orbit coupling", "program": "dft", "known_error": "In our tests on 11 semiconductors with no atom heavier than tellurium, r²SCAN's split-off energies were typically 5% under the measured ones (in Carrier and Wei, arXiv:cond-mat/0403409), while its gaps are usually too narrow, and its spin splittings have had only one test against measurement (Sakano et al., arXiv:1205.3005)."}, "notes": ["The bands, and so the gap, were made self-consistent with spin–orbit coupling, with no atom moved.", "The crystal has an inversion, which with time reversal keeps every level twofold, so no band's spins are split.", "The remaining notes are on the crystal's structure and ground state.", "The gap in r²SCAN is typically 20 to 30% too narrow, by our tests."], "structure": {"cell": {"a": 7.778}, "sites": [["K", "8c", 0.25, 0.25, 0.25], ["Sr", "2a", 0, 0, 0], ["C", "6b", 0, 0.5, 0.5], ["N", "12e", 0.3411, 0, 0]], "relaxed_in": "r²SCAN", "starting_structure": "a calculated one, made by putting other elements into a structure from the Materials Project or the Crystallography Open Database and relaxing it with the learned potential PET-OMat"}, "values": {"r²SCAN_gap_without_the_coupling_eV": 3.95, "r²SCAN_gap_with_the_coupling_eV": 3.94, "valence_top_at": "H", "conduction_bottom_at": "Γ", "valence_split_off_energy_eV": 0.012, "valence_spin_splitting_meV": 0, "valence_spin_splitting_coefficient_α_eV_Å": 0, "conduction_spin_splitting_meV": 0, "conduction_spin_splitting_coefficient_α_eV_Å": 0}, "ground_state": {"method": "r²SCAN", "program": "dft", "energy_above_hull_meV_per_atom": 5, "magnetic_order": "none"}, "notes_on_the_results": {"notes": ["Without the coupling, the valence edge at H is a threefold level. With it, the edge there is fourfold, counting spins, and a twofold level lies 12 meV lower, which is the split-off energy.", "Without the coupling, the conduction edge isn't a threefold level that lies clear of the other bands, so it gets no split-off energy."]}, "run_times": {"this_property": ["r²SCAN+SOC single point with band energies (14 atoms, 32 k-points, with a search for the band edges over many further k-points): 8 s on 16 vCPUs (Intel Xeon)."]}}